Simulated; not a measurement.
{"formula": "IrPd2Al2", "space_group": "Cmmm", "property": "electric field gradients and quadrupole couplings", "method": {"name": "r²SCAN", "program": "our DFT code", "known_error": "These runs use's own PAW data, which differ from the ground state's."}, "notes": ["The gradients are for atoms at rest. Vzz is the tensor's principal value of largest size. A coupling is the size of eQVzz/h, for the isotope's tabulated quadrupole moment Q (Stone, IAEA, INDC(NDS)-0833, 2021).", "Spin–orbit coupling is left out, which can move the gradients at and beside Ir. In our tests it moved some heavy elements' by next to nothing, and Bi's in Bi₂Se₃ by over half."], "caution": "Some of these results are doubtful; see the notes after them.", "values": {"sites": {"Ir": {"Vzz_1e21_V_per_m2": 8.56, "asymmetry": 0.17, "Vzz_axis": "along b", "isotope": "191Ir", "quadrupole_coupling_size_MHz": 169, "highest_NQR_line_MHz": 84.8}, "Pd": {"Vzz_1e21_V_per_m2": 2.03, "asymmetry": 0.89, "isotope": "105Pd", "quadrupole_coupling_size_MHz": 32.4, "highest_NQR_line_MHz": 8.73}, "Al": {"Vzz_1e21_V_per_m2": -0.08, "asymmetry": 0.43, "isotope": "27Al", "quadrupole_coupling_size_MHz": 0.276, "highest_NQR_line_MHz": 0.08}}}, "structure": {"cell": {"a": 2.935, "b": 16.785, "c": 2.932}, "sites": [["Ir", "2a", 0, 0, 0], ["Pd", "4i", 0, 0.18, 0], ["Al", "4j", 0, 0.4075, 0.5]], "relaxed_in": "r²SCAN", "starting_structure": "a calculated one from the Alexandria database"}, "ground_state": {"method": "r²SCAN", "program": "our DFT code", "energy_above_hull_meV_per_atom": 60, "magnetic_order": "none"}, "notes_on_the_results": {"notes": ["By Löwdin's projections in our DFT code, Ir's d orbitals hold 8.20 electrons, and dxy + dx²−y² − (dxz + dyz)/2 − dz² is −0.09, with z along the axis of Vzz. These counts move charge from anions to cations, so they compare only between sites with like neighbours, and to about 0.03 electron. A positive imbalance makes Vzz more positive, but uneven p orbitals, which aren't counted, often outweigh it.", "The gradient at Pd is what is left of large parts that cancel. In our repeats of gradients over 0.3 × 10²¹ V/m² that passed our other checks, our DFT code's and VASP's sizes differed by over a quarter at 3 of 36 sites of Pd.", "The gradient at Ir is less sure than the known error says.", "At Pd and Al, a coarser mesh of k-points may change the gradient by up to a quarter, or by 0.04 × 10²¹ V/m² where it is small.", "Where the asymmetry is near 1, Vzz's sign and axis say little."]}, "run_times": {"this_property": ["Our DFT code, r²SCAN single point with electric field gradients (5 atoms, 5,400 k-points): 46 s on 4 vCPUs (Intel Xeon).", "Our DFT code, r²SCAN single point with electric field gradients on a coarser k-mesh as a check (5 atoms, 2,700 k-points): 18 s on 4 vCPUs (Intel Xeon).", "Our DFT code, r²SCAN single point (5 atoms, 1,152 k-points): 18 s on 4 vCPUs (Intel Xeon).", "Together these used 5.5 vCPU-minutes."]}}